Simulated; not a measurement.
{"formula": "CoMnO4", "space_group": "Pmc2_1", "property": "lattice thermal conductivity", "of": {"temperature_K": 300}, "method": {"name": "the phonons' Boltzmann equation with three-phonon, four-phonon and isotope scattering but none by spins, and wave-like tunnelling between branches, on forces from r²SCAN+U+rVV10", "program": "The DFT code, phono3py 4.13 and FourPhonon 1.3, with our own scripts for the force constants", "known_error": "In our test of r²SCAN+rVV10 near 300 K on 14 crystals of layers or chains, and none of molecules, it was typically a factor of 1.4 from the measured value, and mostly too high. None of those was a metal or a magnet, or held hydrogen."}, "notes": ["The conductivity is a mean over directions, for the perfect lattice as it is at 0 K, whether or not that survives to this temperature.", "The force constants were fitted to the forces in 118 randomly displaced supercells, with Born charges found by perturbation theory with PBEsol+U, on the crystal as relaxed in that, with a U of 3.32 eV on Co and 3.9 eV on Mn.", "Across weak bonds the value is the least sure: in three layered crystals, other random supercells moved it by 11 to 24%, and the ratio of the best direction to the worst by up to 37%.", "The forces are those of the ferromagnetic state that was calculated, at 0 K. Heat that the spins carry is left out, and so is their scattering of phonons. That scattering would lower the lattice's part, above all where the spins are disordered. In our test at 300 K, MnF₂, MnO and MnTe, and NiO and Fe₂O₃ with a U, came out at 0.7 to 1.4 times their measured conductivities, but Cr₂O₃ at 3.4 times.", "The strongest bonds set the cubic forces' share, which says little of a loosely held atom.", "The carriers' medians are weighted by the heat that each mode carries, and that of the free path needn't be the product of the other two. These medians follow whichever modes still carry the heat, so more scattering can raise them.", "The carriers' speed along a direction is only its part that way, and the figures that name no direction are of the mean.", "Branches are counted from the lowest at each wavevector.", "The phonons' mesh has 765 wavevectors, and a listed mode's share of the heat is that of all its equivalent wavevectors together. The modes nearest Γ also stand for the longer waves that the mesh misses, so their shares, and those of the lowest frequencies, depend on the mesh.", "The grains' walls are taken to scatter every phonon. The values by axis within one grain include tunnelling.", "The crystal is taken as perfectly ordered, and any mixing of its elements on one kind of site, as in a solid solution, would usually lower the conductivity, and greatly if their masses differ widely.", "The heat capacity and the diffusivity too are the vibrations' alone.", "Wavevectors q are in the reciprocal axes of the conventional cell.", "The remaining notes are on the crystal's structure and ground state.", "In our tests on oxides, the gap in r²SCAN with a U missed measured ones by 0.5 eV on average, and was about as often too wide as too narrow.", "r²SCAN+U+rVV10 can choose the wrong magnetic order, or give one to a crystal that really has none."], "caution": "The crystal's structure or ground state is in some doubt; see the notes after the results.", "structure": {"cell": {"a": 2.845, "b": 4.896, "c": 8.76}, "sites": [["Co", "2a", 0, 0.1686, 0], ["Mn", "2b", 0.5, 0.3313, 0.5002], ["O", "2a", 0, 0.162, 0.3923], ["O", "2a", 0, 0.4992, 0.1081], ["O", "2b", 0.5, 0.0054, 0.107], ["O", "2b", 0.5, 0.3321, 0.8929]], "relaxed_in": "r²SCAN+U+rVV10 (U = 2.3 eV on Co and 1.7 eV on Mn)", "starting_structure": "a calculated one from the Materials Project"}, "values": {"conductivity_W_per_m_K": 120, "conductivity_by_axis_W_per_m_K": {"a": 180, "b": 160, "c": 4.7}, "isotopically_pure_conductivity_W_per_m_K": 120, "conductivity_in_100_nm_grains_W_per_m_K": 56, "conductivity_by_axis_within_one_100_nm_grain_W_per_m_K": {"a": 87, "b": 79, "c": 2.2}, "frequency_below_which_heat_is_carried_in_100_nm_grains_cm-1": {"50%": 183, "90%": 333}, "percent_of_heat_by_the_lowest_three_branches_in_100_nm_grains": 29, "lattice_thermal_diffusivity_mm2_per_s": 42, "isochoric_heat_capacity_MJ_per_m3_K": 2.78, "heat_carriers": {"median_free_path_nm": 91, "median_speed_km_per_s": 5.1, "median_lifetime_ps": 16, "percent_of_heat_capacity_that_carries_half_the_heat": 6.6}, "heat_carriers_along_the_best_direction": {"median_speed_km_per_s": 4.4, "median_lifetime_ps": 16, "percent_of_heat_capacity_that_carries_half_the_heat": 4.1}, "heat_carriers_along_the_worst_direction": {"median_speed_km_per_s": 1.8, "median_lifetime_ps": 39, "percent_of_heat_capacity_that_carries_half_the_heat": 0.22}, "frequency_below_which_heat_is_carried_cm-1": {"50%": 152, "90%": 295}, "percent_of_heat_by_frequency_cm-1": {"0 to 100": 30, "100 to 150": 19, "150 to 200": 21, "200 to 250": 12, "250 to 300": 9, "300 to 350": 5, "over 350": 4}, "percent_of_heat_by_branch": {"1": 10, "2": 11, "3": 10, "4": 13, "5": 16, "6": 11, "7 to 36": 28}, "modes_that_carry_the_most_heat": [{"branch": 5, "at": "q = (1/17, 1/9, 1/5)", "equivalent_wavevectors": 8, "frequency_cm-1": 86, "speed_km_per_s": 8.0, "lifetime_ps": 45, "percent_of_heat": 1.5}, {"branch": 4, "at": "q = (1/17, 0, 1/5)", "equivalent_wavevectors": 4, "frequency_cm-1": 62, "speed_km_per_s": 8.2, "lifetime_ps": 78, "percent_of_heat": 1.5}, {"branch": 4, "at": "q = (0, 1/9, 1/5)", "equivalent_wavevectors": 4, "frequency_cm-1": 65, "speed_km_per_s": 8.1, "lifetime_ps": 65, "percent_of_heat": 1.3}, {"branch": 4, "at": "q = (0, 1/9, 0)", "equivalent_wavevectors": 2, "frequency_cm-1": 64, "speed_km_per_s": 8.3, "lifetime_ps": 78, "percent_of_heat": 1.0}, {"branch": 5, "at": "q = (1/17, 1/9, 2/5)", "equivalent_wavevectors": 8, "frequency_cm-1": 89, "speed_km_per_s": 7.7, "lifetime_ps": 37, "percent_of_heat": 1.0}, {"branch": 5, "at": "q = (1/17, 1/9, 0)", "equivalent_wavevectors": 4, "frequency_cm-1": 85, "speed_km_per_s": 8.2, "lifetime_ps": 49, "percent_of_heat": 1.0}, {"branch": 4, "at": "q = (1/17, 0, 0)", "equivalent_wavevectors": 2, "frequency_cm-1": 60, "speed_km_per_s": 8.3, "lifetime_ps": 87, "percent_of_heat": 0.9}, {"branch": 2, "at": "q = (1/17, 1/9, 1/5)", "equivalent_wavevectors": 8, "frequency_cm-1": 56, "speed_km_per_s": 5.2, "lifetime_ps": 67, "percent_of_heat": 0.9}], "heat_capacity_weighted_anharmonic_linewidth_percent_of_frequency": 0.32, "cubic_forces_at_classical_thermal_displacements_percent_of_harmonic": 13, "four_phonon_percent_of_heat_carrying_phonons_scattering": 4, "tunnelling_percent_of_conductivity": 0}, "ground_state": {"method": "r²SCAN+U+rVV10", "program": "dft", "energy_above_hull_meV_per_atom": 145, "magnetic_order": "ferromagnetic"}, "notes_on_the_results": {"notes": ["The conductivity would be 7% higher without four-phonon scattering, and 19% lower in the relaxation-time approximation.", "Our own correction for the longest sound waves, which phono3py's mesh samples poorly, gives 5% of the conductivity.", "By the fitted force constants, the lowest optical mode at Γ is 38 cm⁻¹, moving the atoms mostly along b, with 35% of its kinetic energy on O, 34% on Co and 31% on Mn; and the lowest mode of the waves that double the cell, at q = (0, 0, 1/2), is 27 cm⁻¹, moving the atoms mostly along b, with 36% of its kinetic energy on O, 33% on Co and 31% on Mn. Under 40 cm⁻¹ the fit can be off by tens of cm⁻¹, and can hide a weak instability. A mode can be low because its atoms are heavy, so these shares needn't show which atom is held most loosely.", "A separate calculation of its harmonic spectrum, by frozen waves, found no imaginary mode at its own wavevectors.", "The remaining notes are on the crystal's structure and ground state.", "The crystal's relaxation moved far from the starting structure.", "The crystal's relaxation began in space group P2_1 with 12 atoms in the primitive cell, and ended within 0.03 Å of the higher symmetry of space group Pmc2_1.", "Another structure of this formula, one from the Materials Project in space group Cmmm, lies 53 meV per atom below the crystal."]}, "run_times": {"this_property": ["Drawing of randomly displaced supercells: 3 s on 4 vCPUs (AMD EPYC).", "r²SCAN+U+rVV10 single point, 122 runs (spin-polarised): from 16 s (36 atoms, 16 k-points) to 2.9 min (60 atoms, 12 k-points) on 16 vCPUs, summing to 95 min.", "PBEsol+U single point, 4 runs (12 atoms, spin-polarised): from 7 s (48 k-points, light settings) to 17 s (72 k-points) on 4 vCPUs (AMD EPYC), summing to 44 s.", "PBEsol+U search for the lowest filling of the orbitals, 2 runs (12 atoms, 30 k-points, spin-polarised, light settings): 11 to 72 s each on 4 vCPUs (AMD EPYC).", "PBEsol+U relaxation, 2 runs (12 atoms, spin-polarised): 14 s (64 k-points, 2 steps) and 39 s (72 k-points, 9 steps) on 4 vCPUs (AMD EPYC).", "PBEsol+U relaxation (12 atoms, 288 k-points, spin-polarised, 2 steps): 18 s on 16 vCPUs (AMD EPYC).", "PBEsol+U single point with band energies (12 atoms, 288 k-points, bands at 99 k-points, spin-polarised): 19 s on 16 vCPUs (AMD EPYC).", "PBEsol+U single point with band energies, 2 runs (12 atoms, 288 k-points, spin-polarised): 25 s (bands at 15 k-points) and 29 s (bands at 30 k-points) on 4 vCPUs (AMD EPYC).", "PBEsol+U DFPT permittivity and Born charges with their ground state (12 atoms, 160 k-points, 640-point k-mesh for the field's response in a reduced basis, 1,440-point k-mesh for the sum of the electric susceptibility, spin-polarised): 5.0 min on 16 vCPUs (Intel Xeon).", "phono3py and FourPhonon, phonon Boltzmann transport with three-phonon scattering and randomly sampled four-phonon processes, after a fit of force constants to given forces (12 atoms, 765 three-phonon q-points): 4.0 min on 16 vCPUs (AMD EPYC).", "Together these used 28 vCPU-hours."]}}